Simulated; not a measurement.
{"formula": "SrNi5Ge2", "space_group": "Immm", "property": "orbital make-up of the electronic states", "method": {"name": "r²SCAN, with Löwdin's projections of the states", "program": "our DFT code", "known_error": "In our tests on 61 crystals, our DFT code and VASP agreed within 0.05 eV on a centre and 1 point on a share nine times in ten, but another choice of orbitals often changes a share by 10 to 60% of itself, and typically moves a centre by 0.1 eV, or by 0.3 for an early metal's d and 0.7 for a metal's p."}, "notes": ["Our DFT code projects the states on free atoms' orbitals, made orthogonal by Löwdin's method, and our own script averages over energy, so counts and shares are approximate.", "A shell's centre is the mean energy of the middle 80% of its filled states, over all its element's atoms, and its marks are the means around their 10% and 90% points. Its count includes its share of the bonds, so a formally empty shell has one too.", "Energies are from the Fermi level, and states are counted down to −12 eV, or −17 for Ge 4s and Ge 4p. A shell may have gaps between its marks, so its centre is a mean and needn't be a level. Weight in a distant band can pull a mark far out, and the centre too.", "Densities of states are of both spins, and are converged to about 5%, except beside narrow peaks and in dips. Those at the Fermi level are averaged over about 0.1 eV, so beside a steep edge they take in its tail.", "The rest of the states lies in shells that aren't named, such as most elements' outer s, or in no orbital, as between the atoms. Most metals' empty p shells aren't projected on, so their neighbours' counts and shares take in part of that weight.", "The empty d shell of Sr is projected on for the shares, and not for the counts.", "The d shell of Sr is wide enough to take in part of the neighbours' states, so its weight at the Fermi level can be too high."], "structure": {"cell": {"a": 3.721, "b": 6.674, "c": 9.391}, "sites": [["Sr", "2a", 0, 0, 0], ["Ni", "2d", 0.5, 0, 0.5], ["Ni", "8l", 0, 0.1828, 0.3526], ["Ge", "4j", 0.5, 0, 0.2567]], "relaxed_in": "r²SCAN", "starting_structure": "a calculated one from the Alexandria database"}, "values": {"filled_shells": {"Ni 3d": {"electrons_per_atom": 8.9, "centre_eV": -1.87, "lower_mark_eV": -3.4, "upper_mark_eV": -0.8}, "Ge 4s": {"electrons_per_atom": 1.5, "centre_eV": -9.43, "lower_mark_eV": -10.8, "upper_mark_eV": -3.9}, "Ge 4p": {"electrons_per_atom": 3.3, "centre_eV": -3.85, "lower_mark_eV": -5.7, "upper_mark_eV": -1.2}}, "states_at_the_fermi_level_per_eV_per_atom": 0.59, "mean_states_per_eV_per_atom_in_ranges_from_the_fermi_level": {"−1.5 to 0 eV": 1.61, "−0.3 to 0 eV": 0.57, "0 to 0.3 eV": 0.59, "0 to 1.5 eV": 0.51}, "shares_at_the_fermi_level_percent": {"Ni 3d": 63, "Ge 4p": 19, "Sr 4d": 9, "Ge 4s": 1, "the rest": 9}, "states_at_the_fermi_level_per_eV_per_atom_of_its_element": {"Sr 4d": 0.41, "Ni 3d": 0.59, "Ge 4s": 0.029, "Ge 4p": 0.45}}, "ground_state": {"method": "r²SCAN", "program": "our DFT code", "energy_above_hull_meV_per_atom": 98, "magnetic_order": "none"}, "notes_on_the_results": {"notes": ["Within 1.5 eV of the Fermi level the density of states, per eV and atom and averaged over about 0.1 eV, is highest (3.01) at −1.40 eV. It stays above half of that from −2.88 to −0.83 eV, which reaches beyond those 1.5 eV. Within 1.5 eV of the Fermi level it is lowest (0.36) at the upper end of that range."]}, "run_times": {"this_property": ["Our DFT code, r²SCAN single point with density of states, 2 runs (8 atoms, 11×11×11 k-mesh, 20×20×20 k-mesh for the density of states): 51 to 57 s each on 16 vCPUs (AMD EPYC).", "Of these, the runs added for the analysis of the shells (methods run: r²SCAN) used 14 vCPU-minutes.", "Of these, the runs added for the analysis of the Fermi level (methods run: r²SCAN) used 15 vCPU-minutes.", "A calculation may also rest on runs that weren't added for it."]}}